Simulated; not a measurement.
{"formula": "EuV2Al20", "space_group": "Fd-3m", "property": "magnetic ground state among collinear orders", "method": {"name": "r²SCAN", "program": "dft", "known_error": "On compounds whose moments are Eu's in our tests, it told rightly whether a magnet has a net moment or is an antiferromagnet in 40 of 65, gave a net moment to 25 of the 51 antiferromagnets, and gave moments to all 6 that have no magnetic order. Its competing phases and elements may have used one too. Put on one zero, their energies agreed within 0.13 meV per atom in nine of ten, but about one magnetic run in fifty ended in another state."}, "notes": ["The moments are spins alone, and a site's is that within a sphere whose radius is about 0.4 of its atom's shortest bond.", "The polarisation is averaged over about 0.1 eV.", "Eu's filled 4f levels lie too high, and can add states of one spin at the Fermi level, so the polarisation may be far too large.", "r²SCAN puts Eu's filled 4f levels too high, which narrows the gap of a compound of divalent Eu or closes it, and its volume can be 5% too small. It also binds trivalent Eu too weakly, by about 0.6 eV for each Eu atom beyond its usual error, in our test against measurement.", "r²SCAN can choose the wrong magnetic order in a metal."], "caution": "Some of these results are doubtful; see the notes after them.", "structure": {"origin_choice": 2, "cell": {"a": 14.432}, "sites": [["Eu", "8a", 0.125, 0.125, 0.125], ["V", "16d", 0.5, 0.5, 0.5], ["Al", "16c", 0, 0, 0], ["Al", "48f", 0.4867, 0.125, 0.125], ["Al", "96g", 0.0589, 0.0589, 0.326]], "relaxed_in": "r²SCAN", "starting_structure": "a calculated one from the Materials Project"}, "values": {"magnetic_order": "ferromagnetic", "kind_of_order_is_decided_in_this_method": false, "net_moment_μB_per_formula_unit": 6.6, "magnetisation_T": 0.2, "site_moments_μB": {"Eu": 6.7}, "spin_polarisation_at_fermi_level_percent": 11, "list_of_orders": [{"order": "spins opposed in all of the Eu–Eu pairs at 6.25 Å", "energy_meV_per_magnetic_atom": -8.8}, {"order": "spins opposed in 1/4 of the Eu–Eu pairs at 6.25 Å", "energy_meV_per_magnetic_atom": -6.7}, {"order": "spins opposed in half of the Eu–Eu pairs at 6.25 Å", "energy_meV_per_magnetic_atom": -4.9}, {"order": "spins opposed in 3/4 of the Eu–Eu pairs at 6.25 Å", "energy_meV_per_magnetic_atom": -3.5}, {"order": "parallel spins", "energy_meV_per_magnetic_atom": 0}]}, "ground_state": {"method": "r²SCAN", "program": "dft", "energy_above_hull_meV_per_atom": 0}, "notes_on_the_results": {"notes": ["By their coarse meshes of k-points, the list's energies can be several meV off.", "The magnetic order is undecided, since the lowest states are too close to rank with confidence. One of them has opposed spins and no net moment, and the values are for another.", "This is the lowest state found from five collinear starts. The list's distances and energies, per Eu, are from rougher runs with fewer k-points, on the structure relaxed from parallel spins. With the full k-points, and relaxed only where that promised a gain, the best other state lies 2.8 meV per Eu higher."]}}